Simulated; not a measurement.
{"formula": "BiMgS2Cl", "space_group": "C2/m", "property": "refractive index and optical absorption", "method": {"name": "r²SCAN with spin–orbit coupling, by independent particles, with the shift that would give HSE06's gap without the coupling, and without excitons, local fields or phonons", "program": "dft", "known_error": "In our tests it missed 15 measured gaps of compounds of Tl, Pb or Bi by 0.4 eV on average, mostly too low, and eight refractive indices were 4% too high."}, "notes": ["Each transition is smeared by 0.1 eV, which limits how well an onset is placed.", "The remaining notes are on the crystal's structure and ground state.", "Without spin–orbit coupling, the gap in r²SCAN of a compound of Pb, Bi or Po can be far wider than the real one, as it is in PbTe and Bi₂Te₃.", "With spin–orbit coupling a gap in r²SCAN is usually too narrow, so it needn't be nearer the real one than the gap without."], "values": {"refractive_index_at_long_wavelengths": 2.6, "electronic_permittivity": 6.74, "refractive_index_at_589_nm": 2.86, "refractive_index_at_589_nm_by_polarisation": {"at 34° from c": 2.56, "at 34° from a": 2.95, "along b": 3.05}, "birefringence_at_long_wavelengths": 0.311, "birefringence_at_589_nm": 0.487, "abbe_number": null, "onset_of_direct_absorption_at_1_per_μm_eV": 2.66, "onset_above_band_gap_eV": 0.14, "onset_of_direct_absorption_at_10_per_μm_eV": 2.81, "direct_absorption_at_589_nm_per_μm": 0, "efficiency_of_an_ideal_solar_cell_0.5_μm_thick_by_direct_absorption_percent": 9.0}, "structure": {"cell": {"a": 12.543, "b": 3.865, "c": 9.508, "beta": 89.78}, "sites": [["Bi", "4i", 0.2835, 0, 0.2016], ["Mg", "2a", 0, 0, 0], ["Mg", "2c", 0, 0, 0.5], ["S", "4i", 0.0736, 0, 0.7515], ["S", "4i", 0.3626, 0, 0.9488], ["Cl", "4i", 0.3734, 0, 0.5624]], "relaxed_in": "r²SCAN", "starting_structure": "a calculated one from the Open Quantum Materials Database"}, "ground_state": {"method": "r²SCAN", "program": "dft", "energy_above_hull_meV_per_atom": 0, "magnetic_order": "none"}, "notes_on_the_results": {"notes": ["Every transition is moved up by 0.41 eV, which without the coupling would make the least direct gap 3.30 eV, as in HSE06. The coupling narrows r²SCAN's least direct gap by 0.66 eV, to 2.23 eV, which the shift makes 2.64 eV. It narrows r²SCAN's band gap by 0.54 eV, and the same change turns the 3.06 eV in HSE06 into 2.52 eV.", "Some polarisation reaches 1 per μm at 2.64 eV, and at 2.74 eV all of them do, a spread of 0.10 eV. The first polarisation lies at 31° from a and the last at 30° from c, 89° apart.", "Up to 10 eV, the mean ε₂, smoothed by 0.1 eV, has peaks of 8.3 at 4.2 eV, 10 at 5.5 eV and 5.3 at 9.2 eV.", "The mean index rises by 0.3345 from 656 to 486 nm, for an Abbe number of 5.6, which doesn't count, since the crystal absorbs at or near those wavelengths.", "Sunlight (AM1.5G) offers 6.0 mA/cm² above the band gap of 2.52 eV, of which a film 500 nm thick on a mirror, with no reflection at its front, absorbs 4.4 by direct transitions. With only the radiative loss of a perfect absorber with that gap, a film's efficiency would be 9.0%.", "Without the coupling, by the same functional and shift, absorption would reach 1 per μm at 3.31 eV, which is 0.25 eV above its band gap of 3.06 eV; the spread between polarisations would be 0.13 eV; the index at 589 nm would be 2.71; the Abbe number would be 11.1; a film's efficiency would be 1.9%."]}, "run_times": {"this_property": ["r²SCAN single point, 2 runs (10 atoms): 10 s (40 k-points) and 25 s (160 k-points) on 4 vCPUs (Intel Xeon).", "HSE06 single point with band energies (10 atoms, 48 k-points, bands at 6 k-points): 26 s on 16 vCPUs (Intel Xeon).", "r²SCAN+SOC single point with band energies (10 atoms, 40 k-points, with a search for the band edges over many further k-points): 13 s on 16 vCPUs (Intel Xeon).", "r²SCAN+SOC single point with independent-particle optics (10 atoms, 96 k-points, 2,592-point k-mesh for the optics, 176 bands): 9.6 min on 16 vCPUs (Intel Xeon).", "r²SCAN single point with independent-particle optics (10 atoms, 96 k-points, 2,592-point k-mesh for the optics, 88 bands): 75 s on 16 vCPUs (Intel Xeon).", "r²SCAN single point with independent-particle optics (10 atoms, 80 k-points, 40-point k-mesh for the optics, 88 bands, k·p interpolation between the k-points): 78 s on 4 vCPUs (Intel Xeon).", "Together these used 3.2 vCPU-hours."]}}